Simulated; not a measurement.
{"formula": "Hf3Cu2Ga4", "space_group": "C2/m", "property": "optical response and colour of a metal", "method": {"name": "r²SCAN", "program": "dft", "known_error": "In our tests on 21 metals, its reflectance near 633 nm missed the measured one by 4 percentage points in the median, but by 19 to 28 in copper, TiN and AuAl₂, and in an earlier test by 38 in VN."}, "notes": ["The spectrum is that of independent particles, without local fields or spin–orbit coupling. The free electrons' damping isn't calculated, but taken as 0.1 eV. The transitions between bands are smeared by 0.1 eV, and their lifetimes, which would smooth peaks and dips, are left out.", "A reflectance is a flat surface's at normal incidence, and the colour is that of its mirror reflection in daylight. They and ε are means over polarisations. The film is free-standing and has that mean ε, and the sunlight is AM1.5G. The sphere is far smaller than the wavelength, and a value for a range is a mean over photon energy.", "r²SCAN puts the filled d bands of Cu too high, so any transitions from them begin too low, in a true metal by some tenths of an eV.", "The lowest plasmon is taken as the first energy at which ε₁ rises through zero with an ε₂ under 2, or under 5 if that zero is sharp. The strongest peak of energy loss can lie far higher. Over 8 eV ε₁ often grazes zero, so the plasmon can be many eV wide, and another zero could have counted. Its energy hasn't been tested against measurement."], "structure": {"cell": {"a": 9.673, "b": 4.205, "c": 7.933, "beta": 114.88}, "sites": [["Hf", "2a", 0, 0, 0], ["Hf", "4i", 0.343, 0, 0.3265], ["Cu", "4i", 0.3667, 0, 0.6984], ["Ga", "4i", 0.072, 0, 0.397], ["Ga", "4i", 0.2855, 0, 0.9423]], "relaxed_in": "r²SCAN", "starting_structure": "a calculated one from the Alexandria database"}, "values": {"unscreened_plasma_energy_of_free_electrons_eV": 3.79, "least_unscreened_plasma_energy_over_polarisations_eV": 3.12, "polarisation_of_plasmon_and_onset": "in the direction in which the crystal conducts best", "lowest_plasmon_eV": 16.43, "interband_onset_eV": null, "reflectance_percent": {"450 nm": 44, "550 nm": 47, "633 nm": 49, "650 nm": 49}, "permittivity_at_633_nm": {"ε1": 3.8, "ε2": 18}, "interband_ε2": {"0.5 eV": 39, "0.75 eV": 28, "1 eV": 25, "1.25 eV": 22, "1.5 eV": 22, "2 eV": 18, "3 eV": 14, "5 eV": 13}, "colour_CIELAB": {"L*": 74, "a*": 0, "b*": 4, "C*": 4}, "sunlight_absorbed_by_an_opaque_piece_percent": 48, "daylight_through_a_10_nm_film_percent": 28, "width_of_hyperbolic_range_eV": 0.0, "absorption_of_a_small_sphere_in_water_um2_per_um3": {"400 to 700 nm": 13, "700 to 1350 nm": 5.6}, "mean_interband_ε2_from_800_to_2500_nm": 26}, "ground_state": {"method": "r²SCAN", "program": "dft", "energy_above_hull_meV_per_atom": 13, "magnetic_order": "none"}, "notes_on_the_results": {"notes": ["The free electrons' plasma energy is 3.79 eV (4.6 at 49° from a, 3.4 at 24° from c and 3.1 along b). The plasmon is given for light polarised in the direction in which the crystal conducts best. That polarisation's ε₁ first rises through zero at 1.48 eV, but with an ε₂ of 21 that is too damped to count as a plasmon. The lowest zero that is sharp, or has little loss, is the plasmon at 16.43 eV.", "For light polarised in the direction in which the crystal conducts best, the ε₂ of the transitions between bands is already over 1 at 0.3 eV, the lowest energy that is looked at, so no onset is given. A clear window, in which it stays under 1 just above the plasmon, is looked for only where the plasmon lies under 5 eV.", "At 633 nm, by axis, ε is −0.54 + 23i at 37° from a, 5.2 + 17i at 12° from c and 6.6 + 16i along b. Depending on the polarisation, the reflectance runs from 45 to 56%, a contrast of 11 points.", "The absorption of a small sphere of it in water has no strong, clear peak between 0.5 and 5 eV, but rises to 41 μm² per μm³ by 5 eV. The sphere's plasmon needs ε₁ near −3.5 and a small ε₂.", "From 0.80 eV to 1.47 eV, ε₁ is negative for one polarisation and positive for another, and that is the widest of several such stretches. But to count as hyperbolic it has to be larger in size than ε₂ in both, and no such range is 0.05 eV wide. Within that stretch it comes nearest at 0.99 eV, where ε is −9.2 + 33i at 47° from a and 6.6 + 23i at 22° from c."]}, "run_times": {"this_property": ["r²SCAN single point with independent-particle optics (9 atoms, 400 k-points, 200-point k-mesh for the optics, 145 bands, k·p interpolation between the k-points): 2.9 min on 4 vCPUs (Intel Xeon)."]}}